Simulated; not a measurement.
{"formula": "MgAg5Ga2", "space_group": "I4/mmm", "property": "electric field gradients and quadrupole couplings", "method": {"name": "r²SCAN", "program": "dft", "known_error": "In our tests on 74 crystals, 83 quadrupole couplings of various elements lay typically 10% from the measured ones, and within 25% four times in five, though small ones can be far off."}, "notes": ["The gradients are for atoms at rest. Vzz is the tensor's principal value of largest size. A coupling is the size of eQVzz/h, for the isotope's tabulated quadrupole moment Q (Stone, IAEA, INDC(NDS)-0833, 2021). A site's number counts its element's sites in the structure's order."], "caution": "Some of these results are doubtful; see the notes after them.", "values": {"sites": {"Mg": {"Vzz_1e21_V_per_m2": -0.26, "asymmetry": 0.0, "isotope": "25Mg", "quadrupole_coupling_size_MHz": 1.27, "highest_NQR_line_MHz": 0.38}, "Ag1": {"Vzz_1e21_V_per_m2": -2.5, "asymmetry": 0.0}, "Ag2": {"Vzz_1e21_V_per_m2": 3.3, "asymmetry": 0.79}, "Ga": {"Vzz_1e21_V_per_m2": -2.76, "asymmetry": 0.44, "Vzz_axis": "at right angles to c (towards a neighbouring Mg)", "isotope": "69Ga", "quadrupole_coupling_size_MHz": 11.4, "highest_NQR_line_MHz": 5.87}}}, "structure": {"cell": {"a": 5.955, "c": 7.715}, "sites": [["Mg", "2a", 0, 0, 0], ["Ag", "2b", 0, 0, 0.5], ["Ag", "8f", 0.25, 0.25, 0.25], ["Ga", "4c", 0, 0.5, 0]], "relaxed_in": "r²SCAN", "starting_structure": "a calculated one from the Alexandria database"}, "ground_state": {"method": "r²SCAN", "program": "dft", "energy_above_hull_meV_per_atom": 39, "magnetic_order": "none"}, "notes_on_the_results": {"notes": ["By Löwdin's projections, Ga's p orbital along the axis of Vzz holds 1.04 electrons, and the two across it 0.88 each on average. These counts move charge from anions to cations, so they compare only between sites with like neighbours, and to about 0.03 electron. In our tests an imbalance of under 0.2 electron followed the gradient poorly.", "At Mg, Ag1 and Ag2, a coarser mesh of k-points may change the gradient by up to a quarter, or by 0.04 × 10²¹ V/m² where it is small.", "The remaining notes are on the crystal's structure and ground state.", "The crystal's relaxation moved far from the starting structure."]}, "run_times": {"this_property": ["r²SCAN single point with electric field gradients (8 atoms, 15×15×15 k-mesh): 18 s on 16 vCPUs (AMD EPYC).", "r²SCAN single point with electric field gradients (8 atoms, 11×11×11 k-mesh): 26 s on 4 vCPUs (AMD EPYC).", "r²SCAN single point (8 atoms, 9×9×9 k-mesh): 22 s on 4 vCPUs (AMD EPYC).", "Together these used 8.0 vCPU-minutes."]}}